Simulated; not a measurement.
{"formula": "UFeSi", "space_group": "Pnma", "property": "magnetic ground state among collinear orders", "method": {"name": "r²SCAN", "program": "dft", "known_error": "On compounds of Ce, Yb and the actinides in our tests, it told rightly whether a magnet has a net moment or is an antiferromagnet in 29 of 41, and gave moments to 30 of 43 that have no magnetic order."}, "notes": ["The moments are spins alone, and a site's is that within a sphere whose radius is about 0.4 of its atom's shortest bond.", "The values with spin–orbit coupling rest on a further run, with no atom moved and the spins started along c. All the others leave it out.", "The polarisation is averaged over about 0.1 eV.", "Moments that are too large can reverse the polarisation's sign, as they do in iron.", "A partly filled 5f shell has several states in r²SCAN, and a calculation can end in one that is up to 0.1 eV per atom above the lowest, with another gap and another ranking of the magnetic orders. In our tests, r²SCAN's volumes for metals with moments on uranium ran from 4% too small to 7% too large.", "The moments on uranium are the spins alone, without the orbital moment, which opposes the spin and is usually as large or larger. The real moments on uranium, and their order, may be quite different, and in many such metals they vanish.", "In our tests r²SCAN made most magnetic metals' net moments too large, a few by over half. A weak moment can be several times too large, and even a large one may not be real.", "DFT can miss strong correlation in the 5f bands of uranium, so the real states at the Fermi level may be quite different."], "caution": "Some of these results are doubtful; see the notes after them.", "values": {"magnetic_order": "ferrimagnetic", "kind_of_order_is_decided_in_this_method": false, "net_moment_μB_per_formula_unit": 0.53, "magnetisation_T": 0.12, "site_moments_μB": {"U": 2.0, "Fe": -2.05}, "spin_polarisation_at_fermi_level_percent": 12, "with_spin_orbit": {"sizes_of_spin_moments_μB": {"U": 1.86, "Fe": 2.02}, "net_spin_moment_μB_per_formula_unit": 0.42}, "without_it_on_the_same_k_points": {"sizes_of_spin_moments_μB": {"U": 2.01, "Fe": 2.06}, "net_spin_moment_μB_per_formula_unit": 0.53}, "list_of_orders": [{"order": "the ground state's order (spins opposed in all of the Fe–U pairs at 2.75 Å, all at 2.84 Å, all at 2.88 Å and all at 4.26 Å)", "energy_meV_per_magnetic_atom": 0}, {"order": "spins opposed in all of the Fe–U pairs at 2.75 Å, all at 2.84 Å, half at 2.88 Å and none at 4.26 Å", "energy_meV_per_magnetic_atom": 9.1}, {"order": "spins opposed in all of the Fe–U pairs at 2.75 Å, all at 2.84 Å, half at 2.88 Å and all at 4.26 Å", "energy_meV_per_magnetic_atom": 37}, {"order": "spins opposed in 3/4 of the Fe–U pairs at 2.75 Å, 3/4 at 2.84 Å, 3/4 at 2.88 Å and 3/4 at 4.26 Å", "energy_meV_per_magnetic_atom": 46}]}, "structure": {"cell": {"a": 7.13, "b": 4.233, "c": 6.578}, "sites": [["U", "4c", 0.0214, 0.25, 0.1781], ["Fe", "4c", 0.356, 0.25, 0.944], ["Si", "4c", 0.195, 0.25, 0.6139]], "relaxed_in": "r²SCAN", "starting_structure": "a measured one from the Crystallography Open Database"}, "measured": ["Measurements find no magnetic order, by magnetic susceptibility, on a single crystal (quoted by Adamska et al., Journal of Alloys and Compounds, 2011)."], "ground_state": {"method": "r²SCAN", "program": "dft", "energy_above_hull_meV_per_atom": 0}, "notes_on_the_results": {"notes": ["A second start reached a lower form with another magnetic state, so the kind of order isn't decided.", "By their coarse meshes of k-points, the list's energies can be several meV off.", "Started from a learned potential's guess instead, DFT relaxes the crystal into another form, with space group Pnma and 15.94 Å³ per atom, which is 3 meV per atom lower. That form is antiferromagnetic, with moments of up to 1.87 μB within atomic spheres.", "The magnetic order is undecided, since the lowest states are too close to rank with confidence. One of them has opposed spins and no net moment, and the values are for another. Spins are opposed in all of the Fe–U pairs at 2.75 Å and in all at 2.84 Å.", "This is the lowest state found from 60 collinear starts. The list's distances and energies, per U or Fe atom, are from rougher runs with fewer k-points, on the structure relaxed from parallel spins. Some spins of a parallel start turned over by themselves, so there is no relaxed parallel state to compare with. The list leaves out further states, from +51 up.", "Spin–orbit coupling takes the ground state's density of states at the Fermi level from 0.74 to 0.92 per eV per atom. So large a change may come from a sharp peak, and is then unreliable."]}}